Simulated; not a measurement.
{"formula": "C24H8O6", "space_group": "P2_1/c", "property": "refractive index and optical absorption", "method": {"name": "r²SCAN+rVV10 by independent particles, moved to HSE06's gap, without excitons, local fields, phonons or spin–orbit coupling", "program": "dft", "known_error": "In our tests on three crystals of molecules or rare-gas atoms the refractive index was 6 to 9% too high, partly because their relaxed cells are denser than the measured ones."}, "notes": ["Local fields, which are strong in a molecule or a molecular ion, would lower the index most along its bonds, and can halve the birefringence, though they hardly changed a carbonate's.", "The onsets rest on HSE06's gap, which is too narrow in such crystals, and leave out excitons, which lower a real edge and so take back much of that error, or reverse it. In our two tests, that gap lay 0.3 and 0.4 eV above the measured edge of absorption."], "caution": "The crystal's structure or ground state is in some doubt; see the notes after the results.", "values": {"refractive_index_at_long_wavelengths": 2.3, "electronic_permittivity": 5.52, "refractive_index_at_589_nm": 2.0, "refractive_index_at_589_nm_by_polarisation": {"along b": 2.26, "at 28° from c": 2.25, "at 23° from a": 1.53}, "birefringence_at_long_wavelengths": 1.115, "birefringence_at_589_nm": 0.735, "abbe_number": null, "onset_of_direct_absorption_at_1_per_μm_eV": 1.61, "onset_above_band_gap_eV": 0.02, "onset_of_direct_absorption_at_10_per_μm_eV": 1.69, "direct_absorption_at_589_nm_per_μm": 51, "efficiency_of_an_ideal_solar_cell_0.5_μm_thick_by_direct_absorption_percent": 24.7}, "structure": {"cell": {"a": 3.656, "b": 18.827, "c": 10.668, "beta": 94.98}, "sites": [["C", "4e", -0.0074, 0.1949, 0.0671], ["C", "4e", 0.0673, 0.5749, 0.5154], ["C", "4e", 0.1317, 0.6476, 0.5271], ["C", "4e", 0.1281, 0.0483, 0.0961], ["C", "4e", 0.1982, 0.5254, 0.6144], ["C", "4e", 0.1858, 0.17, 0.1756], ["C", "4e", 0.2566, 0.0969, 0.192], ["C", "4e", 0.3216, 0.2205, 0.2717], ["C", "4e", 0.3883, 0.6225, 0.1038], ["C", "4e", 0.3891, 0.5482, 0.7263], ["C", "4e", 0.4788, 0.0001, 0.6815], ["C", "4e", 0.4584, 0.072, 0.302], ["H", "4e", 0.0592, 0.7513, 0.4436], ["H", "4e", 0.285, 0.6687, 0.6098], ["H", "4e", 0.3217, 0.019, 0.5973], ["H", "4e", 0.4424, 0.604, 0.7433], ["O", "4e", 0.1861, 0.6087, 0.0118], ["O", "4e", 0.2742, 0.2161, 0.767], ["O", "4e", 0.4745, 0.6939, 0.1234]], "relaxed_in": "r²SCAN+rVV10", "starting_structure": "a measured one from the Crystallography Open Database"}, "ground_state": {"method": "r²SCAN+rVV10", "program": "dft", "energy_above_hull_meV_per_atom": 198, "magnetic_order": "none"}, "notes_on_the_results": {"notes": ["Every transition is moved up by 0.40 eV, which makes the least direct gap 1.59 eV, as in HSE06. That is also its band gap.", "The transition across r²SCAN+rVV10's least direct gap, at Γ, is weak: its Kane energy 2|p|²/m is 0.24 eV, as a mean over polarisations. The first transition at that point whose mean Kane energy is 1 eV or more lies 0.08 eV higher.", "Some polarisation reaches 1 per μm at 1.59 eV, and at 1.83 eV all of them do, a spread of 0.24 eV. The first polarisation lies along b and the last at 34° from a, 90° apart.", "Up to 9 eV, the mean ε₂, smoothed by 0.1 eV, has 6 peaks, of which the lowest in energy and the most prominent are 10 at 2.0 eV, 2.6 at 3.2 eV, 7.1 at 4.7 eV and 3.2 at 6.0 eV.", "Light of 589 nm lies above the direct gap, so the index there is the real part of a complex one, which we haven't tested and which can change fast with the wavelength. The mean index doesn't rise from 656 nm to 486, where it is 2.90 and 1.38, so it has no Abbe number.", "The mean indices, the absorption, its onsets and the efficiency are from n and k averaged over the three principal polarisations, whose permittivities are the eigenvalues of the complex tensor. The electronic permittivity is the mean of those eigenvalues in the static limit, and so needn't be the mean index squared. At 589 nm the three polarisations have indices of 1.40, 2.26 and 2.32, and coefficients 4πk/λ of 2.0, 77 and 75 per μm. The principal polarisations aren't all linear here, so their indices differ from those of linear ones, which give the birefringence. The onsets that are given for single polarisations are for linear ones, which needn't be these. Where the polarisations differ much, a real film or powder can be far from their mean, depending on its grains' size and orientation. Strong transitions at lower photon energies push at least one polarisation's ε₁ near or below zero there. Local fields and those transitions' lifetimes would move and weaken that resonance, so the values at this wavelength are only rough.", "Sunlight (AM1.5G) offers 25.9 mA/cm² above the band gap of 1.59 eV, of which a film 500 nm thick on a mirror, with no reflection at its front, absorbs 20.8. With only the radiative loss of a perfect absorber with that gap, a film's efficiency would be 24.7%.", "At photon energies where a polarisation has a negative ε₁ and an ε₂ under 0.05, it reflects light and hardly absorbs it, so its k counts as zero in the absorption, the onsets and the efficiency.", "The remaining notes are on the crystal's structure and ground state.", "In our tests on crystals of molecules, so narrow a gap in r²SCAN+rVV10 was typically 25 to 40% narrower than HSE06's, which may itself be too narrow."]}, "run_times": {"this_property": ["HSE06 single point with band energies (76 atoms, 14 k-points, bands at 6 k-points): 74 s on 32 vCPUs (Intel Xeon).", "r²SCAN+rVV10 single point with independent-particle optics (76 atoms, 24 k-points, 12-point k-mesh for the optics, 320 bands, k·p interpolation between the k-points): 61 s on 16 vCPUs (Intel Xeon).", "r²SCAN+rVV10 single point with independent-particle optics (76 atoms, 24 k-points, 1 k-point for the optics, 90 empty bands): 45 s on 16 vCPUs (Intel Xeon).", "Together these used 68 vCPU-minutes."]}}